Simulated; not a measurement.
{"formula": "LiSrCeCl6", "space_group": "P-31c", "property": "magnetic ordering temperature, exchange couplings and magnons", "method": {"name": "r²SCAN+U (U = 1 eV on Ce) fit to collinear orders' energies, with a classical Monte Carlo", "program": "The DFT code and UppASD 6.0.2", "known_error": "Our tests had too few crystals with such spins to give its error."}, "notes": ["These values belong to the calculated collinear order, which may well not be the real one, and another order would have others.", "The couplings are from the energies of collinear orders, with the relaxed crystal held. 9 runs were made, in cells of up to 36 atoms. The k-meshes have 8 to 32 points.", "The remaining notes are on the crystal's structure and ground state.", "In our tests on UO₂, CeO₂ and CeF₃, the gap in r²SCAN+U was about 1 to 3 eV too narrow (against the measured gaps in Chen and Kaltsoyannis, J. Phys. Chem. C 126, 11426, 2022; Lukens et al., Chemical Science, 2023; and Itoh et al., Journal of Luminescence, 2009).", "r²SCAN+U can choose the wrong magnetic order, or give one to a crystal that really has none."], "caution": "Some of these results are doubtful; see the notes after them.", "values": {"curie_temperature_K": null}, "structure": {"cell": {"a": 6.832, "c": 12.711}, "sites": [["Li", "2c", "1/3", "2/3", 0.25], ["Sr", "2b", 0, 0, 0], ["Ce", "2d", "2/3", "1/3", 0.25], ["Cl", "12i", 0.0186, 0.3587, 0.1315]], "relaxed_in": "r²SCAN+U (U = 1 eV on Ce)", "starting_structure": "a calculated one from the Alexandria database"}, "ground_state": {"method": "r²SCAN+U", "program": "dft", "energy_above_hull_meV_per_atom": 51, "magnetic_order": "ferromagnetic", "kind_of_order_is_decided_in_this_method": false}, "notes_on_the_results": {"notes": ["Because of the f moments of Ce, none of the figures below is given as a value.", "They are fitted to E = −Σ J e·e over pairs of unit vectors, so a positive J favours parallel spins. There are 2 couplings, out to 7.5 Å, which take in those of longer bonds. The fit misses the energies by 0.00 meV per spin, where those energies span 0.01 meV per spin. The spins are Ce 1.0 μB, by the orders' net moments. Spin–orbit coupling is left out, and the functional describes the f moments of Ce badly, so what follows may be far from the truth.", "No coupling reaches 0.01 meV, so its spins are as good as free, and there are no values.", "The remaining notes are on the crystal's structure and ground state.", "The magnetic order is undecided, since the lowest states are too close to rank with confidence."]}, "run_times": {"this_property": ["r²SCAN+U single point, 2 runs (18 atoms, 32 k-points, spin-polarised): 95 s to 2.0 min each on 4 vCPUs (Intel Xeon).", "r²SCAN+U single point, 7 runs (36 atoms, spin-polarised): from 24 s (8 k-points) to 76 s (12 k-points) on 16 vCPUs, summing to 5.2 min.", "Together these used 97 vCPU-minutes."]}}